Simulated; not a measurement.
{"formula": "SrZnAsF", "space_group": "P4/nmm", "property": "refractive index and optical absorption", "method": {"name": "r²SCAN by independent particles, moved to HSE06's gap, without excitons, local fields, phonons or spin–orbit coupling", "program": "dft", "known_error": "In our tests on 54 crystals with direct gaps over 1.2 eV, it missed the refractive index measured below the gap by 3% on average, while Abbe numbers were about a quarter too high, and absorption near the edge was often only half the measured."}, "notes": ["The onsets share the error of HSE06's gap. In our tests on 150 semiconductors to which it gave 1 to 4 eV, HSE06 missed the measured gap by 0.3 eV on average, and was up to about 1 eV too narrow in ionic ones."], "caution": "Some of these results are doubtful; see the notes after them.", "structure": {"origin_choice": 2, "cell": {"a": 4.098, "c": 9.123}, "sites": [["Sr", "2c", 0.25, 0.25, 0.3467], ["Zn", "2a", 0.75, 0.25, 0], ["As", "2c", 0.25, 0.25, 0.8317], ["F", "2b", 0.75, 0.25, 0.5]], "relaxed_in": "r²SCAN", "starting_structure": "a calculated one from the Materials Project"}, "values": {"refractive_index_at_long_wavelengths": 2.66, "electronic_permittivity": 7.09, "refractive_index_at_589_nm": 2.93, "refractive_index_at_589_nm_by_polarisation": {"across c": 3.05, "along c": 2.66}, "birefringence_at_long_wavelengths": 0.248, "birefringence_at_589_nm": 0.386, "abbe_number": null, "onset_of_direct_absorption_at_1_per_μm_eV": 2.74, "onset_above_band_gap_eV": 1.23, "onset_of_direct_absorption_at_10_per_μm_eV": 3.25, "direct_absorption_at_589_nm_per_μm": 0.008, "efficiency_of_an_ideal_solar_cell_0.5_μm_thick_by_direct_absorption_percent": 4.4}, "ground_state": {"method": "r²SCAN", "program": "dft", "energy_above_hull_meV_per_atom": 0, "magnetic_order": "none"}, "notes_on_the_results": {"notes": ["Every transition is moved up by 0.43 eV, which makes the least direct gap 1.51 eV, as in HSE06. That is also its band gap.", "The transition across r²SCAN's least direct gap, at Γ, is forbidden or nearly so: its Kane energy 2|p|²/m is under 0.01 eV. The first transition at that point whose mean Kane energy is 1 eV or more lies 1.20 eV higher.", "Direct absorption that is under 1 per μm, but can still matter in a thick piece, begins at the least direct gap of 1.51 eV.", "Some polarisation reaches 1 per μm at 2.73 eV, and at 3.45 eV all of them do, a spread of 0.72 eV. By axis, it is first reached at 2.73 eV across c and 3.45 eV along c.", "Up to 9 eV, the mean ε₂, smoothed, has peaks of 12 at 4.1 eV and 17 at 5.4 eV.", "Light of 589 nm lies above the direct gap, so the index there is the real part of a complex one, which we haven't tested and which can change fast with the wavelength. The mean index rises by 0.2601 from 656 to 486 nm, for an Abbe number of 7.4, which doesn't count, since the crystal absorbs at or near those wavelengths.", "Sunlight (AM1.5G) offers 28.7 mA/cm² above the band gap of 1.51 eV, of which a film 500 nm thick on a mirror, with no reflection at its front, absorbs 4.2. With only the radiative loss of a perfect absorber with that gap, a film's efficiency would be 4.4%.", "Spin–orbit coupling, which is left out, narrows the band gap by 0.08 eV, and may move the onsets by as much.", "The remaining notes are on the crystal's structure and ground state.", "At its size, the gap in r²SCAN is typically 20 to 40% too narrow, by our tests, and can be under half the real one."]}, "run_times": {"this_property": ["HSE06 single point (8 atoms, 147 k-points): 16 s on 16 vCPUs (AMD EPYC).", "r²SCAN single point with independent-particle optics, 2 runs (8 atoms, 100 k-points): 14 s (1 k-point for the optics, 22 empty bands) and 2.9 min (41 empty bands) on 4 vCPUs (Intel Xeon).", "Together these used 17 vCPU-minutes."]}}